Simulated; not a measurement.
{"formula": "Ti8Ge2C3N3", "space_group": "P-3m1", "property": "plasma frequency and Fermi velocity", "method": {"name": "r²SCAN", "program": "The DFT code and BoltzTraP2 26.3.1", "known_error": "In our tests on 28 metals, its plasma frequencies missed the measured ones by 13% in the median and were mostly too high, most of all in the magnets Fe and FeSn, at 1.7 and 2.6 times the measured."}, "notes": ["BoltzTraP2 interpolated the bands from 864 irreducible k-points. The sums over the Fermi surface are at 300 K, without spin–orbit coupling. The plasma frequency is Drude's, unscreened. All electrons are taken to have one mean free path λ, which isn't calculated. Correlations that make electrons heavier are left out."], "structure": {"cell": {"a": 3.045, "c": 22.716}, "sites": [["Ti", "2c", 0, 0, 0.1604], ["Ti", "2c", 0, 0, 0.3435], ["Ti", "2d", "1/3", "2/3", 0.0535], ["Ti", "2d", "1/3", "2/3", 0.4453], ["Ge", "2d", "1/3", "2/3", 0.2517], ["C", "1a", 0, 0, 0], ["C", "2d", "1/3", "2/3", 0.8881], ["N", "1b", 0, 0, 0.5], ["N", "2d", "1/3", "2/3", 0.6069]], "relaxed_in": "r²SCAN", "starting_structure": "a calculated one from the Open Quantum Materials Database"}, "values": {"plasma_frequency_eV": 3.16, "rms_fermi_velocity_1e5_m_per_s": 3.63, "resistivity_times_mean_free_path_1e-16_ohm_m2": 20.0, "lowest_plasma_frequency_eV": 1.92, "highest_plasma_frequency_eV": 3.63, "resistivity_times_mean_free_path_along_best_axis_1e-16_ohm_m2": 15.7, "resistivity_times_mean_free_path_along_worst_axis_1e-16_ohm_m2": 44.5}, "ground_state": {"method": "r²SCAN", "program": "dft", "energy_above_hull_meV_per_atom": 21, "magnetic_order": "none"}, "notes_on_the_results": {"notes": ["The plasma frequency is 3.63 eV in the ab plane and 1.92 along c, with a root mean square of 3.16. On their own k-mesh, these sums have 0.33 states per eV and atom at the Fermi level.", "The resistivity times λ is 15.7 × 10⁻¹⁶ Ω m² in the ab plane and 44.5 along c, with a harmonic mean of 20.0."]}, "run_times": {"this_property": ["r²SCAN single point with band energies, 7 runs (16 atoms, 338 k-points): from 7 s (bands at 54 k-points) to 24 s (bands at 864 k-points) on 16 vCPUs (AMD EPYC), summing to 2.0 min.", "BoltzTraP2, band interpolation and Boltzmann transport, 4 runs (16 atoms, 9 bands): from 5 s (144 irreducible k-points) to 7 s (864 irreducible k-points) on 4 vCPUs (AMD EPYC), summing to 23 s.", "Together these used 34 vCPU-minutes."]}}